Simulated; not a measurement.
{"formula": "Sc5Se4S", "space_group": "I4/m", "property": "orbital make-up of the electronic states", "method": {"name": "r²SCAN, with Löwdin's projections of the states", "program": "our DFT code", "known_error": "In our tests on 61 crystals, our DFT code and VASP agreed within 0.05 eV on a centre and 1 point on a share nine times in ten, but another choice of orbitals often changes a share by 10 to 60% of itself, and typically moves a centre by 0.1 eV, or by 0.3 for an early metal's d and 0.7 for a metal's p."}, "notes": ["Our DFT code projects the states on free atoms' orbitals, made orthogonal by Löwdin's method, and our own script averages over energy, so counts and shares are approximate.", "A shell's centre is the mean energy of the middle 80% of its filled states, over all its element's atoms, and its marks are the means around their 10% and 90% points. Its count includes its share of the bonds, so a formally empty shell has one too.", "Energies are from the Fermi level, and states are counted down to −17 eV. A shell may have gaps between its marks, so its centre is a mean and needn't be a level. Weight in a distant band can pull a mark far out, and the centre too.", "Densities of states are of both spins, and are converged to about 5%, except beside narrow peaks and in dips. Those at the Fermi level are averaged over about 0.1 eV, so beside a steep edge they take in its tail.", "The rest of the states lies in shells that aren't named, such as most elements' outer s, or in no orbital, as between the atoms. Most metals' empty p shells aren't projected on, so their neighbours' counts and shares take in part of that weight.", "The d shell of Sc is wide enough to take in part of the neighbours' states, so its weight in the filled states and at the Fermi level can be too high.", "These states are calculated without spin–orbit coupling, which would split Se 4p."], "structure": {"cell": {"a": 8.586, "c": 5.397}, "sites": [["Sc", "2a", 0, 0, 0], ["Sc", "8h", 0.2261, 0.4062, 0], ["Se", "8h", 0.0937, 0.6969, 0], ["S", "2b", 0, 0, 0.5]], "relaxed_in": "r²SCAN", "starting_structure": "a calculated one from the Alexandria database"}, "values": {"filled_shells": {"Sc 3d": {"electrons_per_atom": 2.0, "centre_eV": -3.28, "lower_mark_eV": null, "upper_mark_eV": -0.3}, "Se 4p": {"electrons_per_atom": 4.8, "centre_eV": -5.15, "lower_mark_eV": -6.7, "upper_mark_eV": -3.9}, "S 3p": {"electrons_per_atom": 4.7, "centre_eV": -5.95, "lower_mark_eV": -6.9, "upper_mark_eV": -4.8}}, "states_at_the_fermi_level_per_eV_per_atom": 0.38, "mean_states_per_eV_per_atom_in_ranges_from_the_fermi_level": {"−1.5 to 0 eV": 0.32, "−0.3 to 0 eV": 0.38, "0 to 0.3 eV": 0.49, "0 to 1.5 eV": 1.11}, "shares_at_the_fermi_level_percent": {"Sc 3d": 86, "Se 4p": 5, "S 3p": 1, "the rest": 7}, "states_at_the_fermi_level_per_eV_per_atom_of_its_element": {"Sc 3d": 0.65, "Se 4p": 0.051, "S 3p": 0.033}}, "ground_state": {"method": "r²SCAN", "program": "our DFT code", "energy_above_hull_meV_per_atom": 36, "magnetic_order": "none"}, "notes_on_the_results": {"notes": ["Part of Sc 3d lies far down, among the s bands, which pull its lower mark down to −9.2 eV, so that isn't given as a value.", "Within 1.5 eV of the Fermi level the density of states, per eV and atom and averaged over about 0.1 eV, is highest (2.04) at the upper end of that range. Within 1.5 eV of the Fermi level it is lowest (0.11) at the lower end of that range."]}, "run_times": {"this_property": ["Our DFT code, r²SCAN single point with density of states (10 atoms, 8×8×8 k-mesh, 15×15×15 k-mesh for the density of states): 34 s on 16 vCPUs (AMD EPYC)."]}}